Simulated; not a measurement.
{"formula": "Zr3Ru", "space_group": "Cmcm", "property": "relaxed structure and formation energy", "method": {"name": "r²SCAN", "program": "dft", "known_error": "On alloys and other crystals with few anions or none in our tests, it missed measured formation enthalpies by 0.05 eV per atom and volumes by 1.5% on average. Its competing phases and elements may have used any of our builds. Put on one zero, their energies agreed within 0.13 meV per atom in nine of ten, but about one magnetic run in fifty ended in another state."}, "notes": ["A learned potential took the relaxation's first steps, and DFT finished it. No distortion of lower symmetry was looked for, except any that an order of spins or orbitals brings, so the crystal may be unstable against one.", "The hull is built from a list of measured and predicted phases of these elements, in the same method. Most of those were relaxed by a learned potential and then loosely by DFT, which in a few left the potential's cell as it was.", "In our tests the cohesive energies of 22 transition metals missed by 0.4 eV per atom on average, and a compound carries its elements' errors in proportion.", "The states at the Fermi level are averaged over about 0.1 eV.", "A label such as Zr1 counts that element's sites, in the structure's order.", "The formation energy is relative to ω-Zr (lower in r²SCAN than its usual form) and hcp Ru."], "structure": {"cell": {"a": 3.293, "b": 11.061, "c": 9.218}, "sites": [["Zr", "4c", 0, 0.0746, 0.25], ["Zr", "8f", 0, 0.3657, 0.0537], ["Ru", "4c", 0, 0.7689, 0.25]], "relaxed_in": "r²SCAN", "before_relaxation": {"source": "a calculated one from the Alexandria database", "space_group": "Cmcm", "cell": {"a": 3.318, "b": 11.061, "c": 9.174}, "sites": [["Zr", "4c", 0, 0.0717, 0.25], ["Zr", "8f", 0, 0.3658, 0.0516], ["Ru", "4c", 0, 0.7685, 0.25]]}}, "values": {"formation_energy_eV_per_atom": -0.282, "energy_above_hull_meV_per_atom": 78, "cohesive_energy_eV_per_atom": 6.12, "band_gap_eV": 0.0, "states_at_fermi_level_per_eV_per_atom": 1.15, "unenhanced_sommerfeld_coefficient_mJ_per_K2_per_mol_of_atoms": 2.7, "density_g_per_cm3": 7.41, "volume_Å3_per_atom": 20.98, "magnetic_order": "none", "dimensions_of_bonding": 3, "is_polar": false, "nearest_neighbours_Å": {"Zr–Ru": 2.67}, "neighbours": {"Zr1": "3 Ru (2 at 2.71 and 1 at 3.38 Å, the nearest two 75° apart) and 10 Zr (2 at 3.29, 4 at 3.31 and 4 at 3.37 Å)", "Zr2": "3 Ru (2 at 2.67 and 1 at 3.17 Å, the nearest two 76° apart) and 11 Zr at 3.13 to 3.69 Å", "Ru": "9 Zr (6 at 2.67 to 2.71 and 3 at 3.17 to 3.38 Å) and 2 Ru at 3.29 Å"}, "lowest_mixture_of_other_formulas": [{"formula": "ZrRu", "space_group": "Pm-3m", "share_of_atoms": 0.5, "formation_energy_eV_per_atom": -0.72, "structure_is_from": "the Materials Project"}, {"formula": "Zr", "share_of_atoms": 0.5}], "energy_above_that_mixture_meV_per_atom": 78}, "notes_on_the_results": {"notes": ["Another structure of this formula, one from Alexandria in space group P4/mmm, lies 35 meV per atom below the crystal. That structure has a formation energy of −0.317 eV per atom and 20.1 Å³ per atom, and is listed with 4 atoms in its primitive cell. On its own mesh of k-points, that structure's gap is zero in r²SCAN.", "The relaxed crystal is itself among the listed phases, one built by analogy with a form of Zr₃Fe.", "No lower state came from starting with parallel or opposed spins."]}, "run_times": {"relaxation_and_ground_state": ["The learned potential PET-MAD, first guess at the structure, which DFT may not use (8 atoms): 11 s on 4 vCPUs (AMD EPYC).", "r²SCAN single point, 17 runs (8 atoms): from 13 s (192 k-points, light settings) to 1.7 min (192 k-points, spin-polarised, light settings) on 4 vCPUs (Intel Xeon), summing to 11 min.", "r²SCAN single point, 2 runs (16 atoms, 96 k-points, spin-polarised, light settings): 22 to 24 s each on 16 vCPUs (Intel Xeon).", "r²SCAN relaxation, 2 runs (8 atoms): 14 s (288 k-points, 8 steps) and 14 s (576 k-points, 5 steps) on 16 vCPUs (Intel Xeon).", "r²SCAN single point with band energies (8 atoms, 288 k-points, bands at 238 k-points): 5 s on 16 vCPUs (AMD EPYC).", "Together these used 67 vCPU-minutes."]}}